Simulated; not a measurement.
{"formula": "Ba2ScTaO6", "space_group": "Fm-3m", "property": "vacancy", "of": {"defect": "O vacancy", "charge": 0}, "method": {"name": "r²SCAN supercell, relaxed in a fixed cell", "program": "dft", "known_error": "In 25 pure metals the vacancy's energy was 0.3 eV from the measured one on average and up to 1.1 eV off, and O's in twelve oxides 0.8 eV and up to 1.9; no alloy or metallic compound was checked, and of magnetic compounds only two oxides, whose O vacancies were 0.3 and 0.9 eV too high."}, "notes": ["It is in a supercell of 60 atoms that repeats every 10.1 Å.", "In the compound the chemical potential of O is at most its element's, and wherever it is lower, the vacancy costs less by as much.", "Only the neutral defect was calculated, though in a crystal with a gap a charged one may cost less.", "The values leave out spin–orbit coupling.", "The remaining notes are on the crystal's structure and ground state.", "In a wide-gap oxide of Ti, V, Nb, Ta, Mo or W, the gap in r²SCAN is typically 0 to 15% below the measured edge of absorption, by our tests."], "values": {"formation_energy_with_its_atom_put_in_its_element_eV": 6.98, "the_same_with_no_atom_moved_eV": 7.03, "element_as": "O₂ molecules", "change_of_net_moment_muB": 0.0}, "structure": {"cell": {"a": 8.237}, "sites": [["Ba", "8c", 0.25, 0.25, 0.25], ["Sc", "4a", 0, 0, 0], ["Ta", "4b", 0.5, 0.5, 0.5], ["O", "24e", 0.2574, 0, 0]], "relaxed_in": "r²SCAN", "starting_structure": "a calculated one from the Materials Project"}, "ground_state": {"method": "r²SCAN", "program": "dft", "energy_above_hull_meV_per_atom": 0, "magnetic_order": "none"}, "notes_on_the_results": {"notes": ["Relaxing moves the nearest atoms: 1 Ta by 0.02 Å outwards; 1 Sc by 0.02 Å outwards.", "The crystal's gap in r²SCAN is 3.63 eV, and the vacancy leaves 2.0 electrons in it, about 3.2 eV above the valence band.", "A learned potential (PET-OMat) gave DFT its first guess, and found no other low minimum by pushing the atoms around this vacancy."]}, "run_times": {"this_property": ["The learned potential PET-OMat, relaxations of a supercell with a vacancy (59 atoms, 1 defect position): 40 s on 16 vCPUs (AMD EPYC).", "r²SCAN relaxation in a fixed cell, 2 runs (8 k-points): 21 s (60 atoms, 4 steps) and 22 s (59 atoms, 8 steps) on 16 vCPUs (Intel Xeon).", "r²SCAN single point, 3 runs (59 atoms): from 38 s (8 k-points, spin-polarised) to 45 s (3×3×3 k-mesh) on 16 vCPUs (Intel Xeon), summing to 2.1 min.", "r²SCAN single point, 3 runs: from 7 s (10 atoms, 48 k-points) to 42 s (59 atoms, 8 k-points) on 4 vCPUs (Intel Xeon), summing to 75 s.", "Together these used 61 vCPU-minutes.", "Its runs, timed or not, include those on the perfect crystal, but not any shared ones behind its element's energy."]}}